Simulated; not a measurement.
{"formula": "Ti5Sn", "space_group": "Cmmm", "property": "a calculation that gave no result", "of": {"calculation": "magnetocrystalline anisotropy", "settings": {"functional": "r2SCAN", "self-consistent": false}}, "method": {"name": "magnetocrystalline anisotropy, for the crystal as relaxed in r²SCAN", "program": "dft"}, "notes": ["The remaining notes are on the crystal's structure and ground state.", "r²SCAN can give a metal moments that are too large, or that the real one lacks, and can choose the wrong order."], "structure": {"cell": {"a": 4.063, "b": 13.186, "c": 4.02}, "sites": [["Ti", "2a", 0, 0, 0], ["Ti", "4i", 0, 0.3269, 0], ["Ti", "4j", 0, 0.1744, 0.5], ["Sn", "2c", 0.5, 0, 0.5]], "relaxed_in": "r²SCAN", "starting_structure": "a calculated one from the Alexandria database"}, "ground_state": {"method": "r²SCAN", "program": "dft", "energy_above_hull_meV_per_atom": 19, "magnetic_order": "antiferromagnetic"}, "notes_on_the_results": {"notes": ["The anisotropy is not settled, since the spins' response to spin–orbit coupling could not be solved."]}, "run_times": {"this_calculation": ["r²SCAN single point with force-theorem magnetic anisotropy, stopped by an error (12 atoms, 189 k-points, spin-polarised): 55 s on 16 vCPUs (AMD EPYC)."]}}